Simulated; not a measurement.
{"series": "The ions of RuHₙCl2, in the gas", "what_changes": "the number of H ligands, n", "about": "These values are gathered from the members' own records, and the series may have further members that aren't given here. A pair of members is compared in the methods that have both. The methods disagree on it if two put it in opposite orders, each by more than any stated margin, and it's otherwise too close to tell if one is within that margin. Signs are counted likewise. A percentage is null where the mean size is within the margin. Agreement between methods doesn't show that they're right.", "quantities": [{"quantity": "the vertical ionisation energy, in eV", "methods_and_checks": ["Single points in PySCF, in a triple-zeta basis with diffuse functions (quadruple zeta for CCSD(T)), on ωB97X-D3(BJ) structures, with a shared spin–orbit shift and, unless the value is vertical, zero-point energy. A member may never have been made. The check that follows covers only the members that are marked as within it. On 24 measured vertical ionisation energies of transition metals' compounds (d⁰ and d¹⁰ halides and oxides, metallocenes and two carbonyls), ωB97M-V is off by a mean of 0.22 eV (2.3%), which passes the limit of 5% that was set beforehand, as do its trends."], "members": [{"member": "RuCl2", "ωB97M-V": 10.28, "PBE0-D3(BJ)": 9.93, "r²SCAN-D4": 9.69, "B2GP-PLYP-D3(BJ)": 9.98, "CCSD(T)": 9.99}, {"member": "RuHCl2", "ωB97M-V": 10.17, "PBE0-D3(BJ)": 9.88, "r²SCAN-D4": 9.66, "B2GP-PLYP-D3(BJ)": 9.91, "CCSD(T)": 9.97}, {"member": "RuH2Cl2", "ωB97M-V": 10.17, "PBE0-D3(BJ)": 9.94, "r²SCAN-D4": 9.74, "B2GP-PLYP-D3(BJ)": 9.97, "CCSD(T)": 10.07}], "agreement": {"margin": 0.05, "all methods": {"on_each_member's_sign": {"agree": 3, "disagree": 0}, "on_each_pair's_order": {"agree": 0, "disagree": 1, "too_close_to_tell": 2}}, "PBE0-D3(BJ) against ωB97M-V": {"on_each_member's_sign": {"agree": 3, "disagree": 0}, "on_each_pair's_order": {"agree": 0, "disagree": 0, "too_close_to_tell": 3}, "mean_difference": -0.29, "mean_absolute_difference_as_percent_of_the_mean_size": 2.8, "mean_absolute_difference_in_changes_between_members_as_percent_of_their_mean_size": 109.1}, "r²SCAN-D4 against ωB97M-V": {"on_each_member's_sign": {"agree": 3, "disagree": 0}, "on_each_pair's_order": {"agree": 0, "disagree": 0, "too_close_to_tell": 3}, "mean_difference": -0.51, "mean_absolute_difference_as_percent_of_the_mean_size": 5.0, "mean_absolute_difference_in_changes_between_members_as_percent_of_their_mean_size": 145.5}, "B2GP-PLYP-D3(BJ) against ωB97M-V": {"on_each_member's_sign": {"agree": 3, "disagree": 0}, "on_each_pair's_order": {"agree": 1, "disagree": 0, "too_close_to_tell": 2}, "mean_difference": -0.253, "mean_absolute_difference_as_percent_of_the_mean_size": 2.5, "mean_absolute_difference_in_changes_between_members_as_percent_of_their_mean_size": 90.9}, "CCSD(T) against ωB97M-V": {"on_each_member's_sign": {"agree": 3, "disagree": 0}, "on_each_pair's_order": {"agree": 0, "disagree": 1, "too_close_to_tell": 2}, "mean_difference": -0.197, "mean_absolute_difference_as_percent_of_the_mean_size": 1.9, "mean_absolute_difference_in_changes_between_members_as_percent_of_their_mean_size": 172.7}}}, {"quantity": "the adiabatic ionisation energy, in eV", "methods_and_checks": ["Single points in PySCF, in a triple-zeta basis with diffuse functions (quadruple zeta for CCSD(T)), on ωB97X-D3(BJ) structures, with a shared spin–orbit shift and, unless the value is vertical, zero-point energy. A member may never have been made. Each ion has the lowest form that any start reached. Other isomers weren't searched for, and may lie lower. The check that follows covers only the members that are marked as within it. On 23 measured adiabatic ionisation energies of transition metals' compounds (small oxides, carbonyls, Cp compounds and three monofluorides), ωB97M-V is off by a mean of 0.22 eV (2.9%), which passes the limit of 5% that was set beforehand, as do its trends."], "members": [{"member": "RuCl2", "ωB97M-V": 9.78, "PBE0-D3(BJ)": 9.65, "r²SCAN-D4": 9.43, "B2GP-PLYP-D3(BJ)": 9.64, "CCSD(T)": 9.78}, {"member": "RuHCl2", "ωB97M-V": 9.77, "PBE0-D3(BJ)": 9.65, "r²SCAN-D4": 9.45, "B2GP-PLYP-D3(BJ)": 9.54, "CCSD(T)": 9.71}, {"member": "RuH2Cl2", "note": "RuH2Cl2⁺ has 1 stretched or broken Ru–H bond (2.98 Å) and 1 new Cl–H contact at a bonding distance (1.29 Å). So this value isn't comparable with an intact ion's.", "ωB97M-V": 9.0, "PBE0-D3(BJ)": 9.05, "r²SCAN-D4": 9.28, "B2GP-PLYP-D3(BJ)": 9.14, "CCSD(T)": 9.11}], "agreement": {"margin": 0.05, "all methods": {"on_each_member's_sign": {"agree": 3, "disagree": 0}, "on_each_pair's_order": {"agree": 2, "disagree": 0, "too_close_to_tell": 1}}, "PBE0-D3(BJ) against ωB97M-V": {"on_each_member's_sign": {"agree": 3, "disagree": 0}, "on_each_pair's_order": {"agree": 2, "disagree": 0, "too_close_to_tell": 1}, "mean_difference": -0.0667, "mean_absolute_difference_as_percent_of_the_mean_size": 1.1, "mean_absolute_difference_in_changes_between_members_as_percent_of_their_mean_size": 23.1}, "r²SCAN-D4 against ωB97M-V": {"on_each_member's_sign": {"agree": 3, "disagree": 0}, "on_each_pair's_order": {"agree": 2, "disagree": 0, "too_close_to_tell": 1}, "mean_difference": -0.13, "mean_absolute_difference_as_percent_of_the_mean_size": 3.3, "mean_absolute_difference_in_changes_between_members_as_percent_of_their_mean_size": 80.8}, "B2GP-PLYP-D3(BJ) against ωB97M-V": {"on_each_member's_sign": {"agree": 3, "disagree": 0}, "on_each_pair's_order": {"agree": 2, "disagree": 0, "too_close_to_tell": 1}, "mean_difference": -0.0767, "mean_absolute_difference_as_percent_of_the_mean_size": 1.8, "mean_absolute_difference_in_changes_between_members_as_percent_of_their_mean_size": 47.4}, "CCSD(T) against ωB97M-V": {"on_each_member's_sign": {"agree": 3, "disagree": 0}, "on_each_pair's_order": {"agree": 2, "disagree": 0, "too_close_to_tell": 1}, "mean_difference": 0.0167, "mean_absolute_difference_as_percent_of_the_mean_size": 0.6, "mean_absolute_difference_in_changes_between_members_as_percent_of_their_mean_size": 21.8}}}, {"quantity": "the adiabatic electron affinity, in eV", "methods_and_checks": ["Single points in PySCF, in a triple-zeta basis with diffuse functions (quadruple zeta for CCSD(T)), on ωB97X-D3(BJ) structures, with a shared spin–orbit shift and, unless the value is vertical, zero-point energy. A member may never have been made. Each ion has the lowest form that any start reached. Other isomers weren't searched for, and may lie lower. The check that follows covers only the members that are marked as within it. On 36 measured adiabatic electron affinities of transition metals' compounds (mostly oxides and carbonyls, with only two halides), ωB97M-V is off by a mean of 0.20 eV (9.8%), which passes the limit of 12% that was set beforehand, as do its trends."], "members": [{"member": "RuCl2", "ωB97M-V": 2.74, "PBE0-D3(BJ)": 2.48, "r²SCAN-D4": 2.47, "B2GP-PLYP-D3(BJ)": 2.67, "CCSD(T)": 2.65}, {"member": "RuHCl2", "ωB97M-V": 2.7, "PBE0-D3(BJ)": 2.43, "r²SCAN-D4": 2.33, "B2GP-PLYP-D3(BJ)": 2.53, "CCSD(T)": 2.53}, {"member": "RuH2Cl2", "ωB97M-V": 2.82, "PBE0-D3(BJ)": 2.56, "r²SCAN-D4": 2.39, "B2GP-PLYP-D3(BJ)": 2.65, "CCSD(T)": 2.69}], "agreement": {"margin": 0.05, "all methods": {"on_each_member's_sign": {"agree": 3, "disagree": 0}, "on_each_pair's_order": {"agree": 1, "disagree": 1, "too_close_to_tell": 1}}, "PBE0-D3(BJ) against ωB97M-V": {"on_each_member's_sign": {"agree": 3, "disagree": 0}, "on_each_pair's_order": {"agree": 2, "disagree": 0, "too_close_to_tell": 1}, "mean_difference": -0.263, "mean_absolute_difference_as_percent_of_the_mean_size": 9.6, "mean_absolute_difference_in_changes_between_members_as_percent_of_their_mean_size": 8.3}, "r²SCAN-D4 against ωB97M-V": {"on_each_member's_sign": {"agree": 3, "disagree": 0}, "on_each_pair's_order": {"agree": 1, "disagree": 1, "too_close_to_tell": 1}, "mean_difference": -0.357, "mean_absolute_difference_as_percent_of_the_mean_size": 13.0, "mean_absolute_difference_in_changes_between_members_as_percent_of_their_mean_size": 133.3}, "B2GP-PLYP-D3(BJ) against ωB97M-V": {"on_each_member's_sign": {"agree": 3, "disagree": 0}, "on_each_pair's_order": {"agree": 1, "disagree": 0, "too_close_to_tell": 2}, "mean_difference": -0.137, "mean_absolute_difference_as_percent_of_the_mean_size": 5.0, "mean_absolute_difference_in_changes_between_members_as_percent_of_their_mean_size": 83.3}, "CCSD(T) against ωB97M-V": {"on_each_member's_sign": {"agree": 3, "disagree": 0}, "on_each_pair's_order": {"agree": 1, "disagree": 0, "too_close_to_tell": 2}, "mean_difference": -0.13, "mean_absolute_difference_as_percent_of_the_mean_size": 4.7, "mean_absolute_difference_in_changes_between_members_as_percent_of_their_mean_size": 66.7}}}, {"quantity": "the peak of the total cross section for ionisation by electrons, in Å²", "methods_and_checks": ["The binary-encounter-Bethe (BEB) model, on PySCF's Hartree–Fock orbitals with its threshold moved to DFT's ionisation energy, or on G₀W₀'s levels from ωB97X-D3(BJ). Both have core potentials beyond Ne. On 1 measured peak cross section of a transition metal's compound, BEB on Hartree–Fock's levels is off by 0.30 Å² (2.0%), but that is too few to judge."], "members": [{"member": "RuCl2", "BEB on Hartree–Fock's levels": 10.7, "BEB on G₀W₀'s levels": 12.4}, {"member": "RuHCl2", "BEB on Hartree–Fock's levels": 11.0, "BEB on G₀W₀'s levels": 12.8}, {"member": "RuH2Cl2", "BEB on Hartree–Fock's levels": 11.3, "BEB on G₀W₀'s levels": 13.3}], "agreement": {"BEB on G₀W₀'s levels against BEB on Hartree–Fock's levels": {"on_each_member's_sign": {"agree": 3, "disagree": 0}, "on_each_pair's_order": {"agree": 3, "disagree": 0}, "mean_difference": 1.83, "mean_absolute_difference_as_percent_of_the_mean_size": 16.7, "mean_absolute_difference_in_changes_between_members_as_percent_of_their_mean_size": 50.0}}}, {"quantity": "the mean static electronic polarisability, in Å³", "methods_and_checks": ["ωB97M-V without its VV10 term, in PySCF, with all electrons in x2c-TZVPPall and diffuse functions. The polarisability is the electronic part alone, from the dipole in small static fields. The check that follows covers only the members that are marked as within it. On 16 measured polarisabilities (of hydrides, halides, three metallocenes and OsO4), ωB97M-V is off by a mean of 0.31 Å³ (3.6%), which passes the limit of 6% that was set beforehand, as do its trends."], "members": [{"member": "RuCl2", "ωB97M-V": 9.79}, {"member": "RuHCl2", "ωB97M-V": 10.2}, {"member": "RuH2Cl2", "ωB97M-V": 10.6}]}]}